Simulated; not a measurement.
{"formula": "SnNb(PO4)2", "space_group": "C2/m", "property": "band gap and magnetic moments under pressure", "method": {"name": "r²SCAN, from cells of slightly less and more volume with the shape and atoms relaxed, at 0 K", "program": "dft", "known_error": "In our tests of r²SCAN on nine mostly stiff crystals without moments, the gap's dE/d ln V was on average 1.0 eV from the measured one and its dE/dP 7 meV per GPa, though a soft crystal's error per GPa can be many times that, and those tests say nothing of a magnet's slopes."}, "notes": ["The slopes leave out spin–orbit coupling, which can change them.", "The remaining notes are on the crystal's structure and ground state.", "r²SCAN can choose the wrong magnetic order, or give one to a crystal that really has none."], "caution": "The crystal's structure or ground state is in some doubt; see the notes after the results.", "structure": {"cell": {"a": 8.227, "b": 5.318, "c": 7.511, "beta": 92.32}, "sites": [["Sn", "2a", 0, 0, 0], ["Nb", "2c", 0, 0, 0.5], ["P", "4i", 0.3596, 0, 0.7271], ["O", "4i", 0.2317, 0, 0.5692], ["O", "4i", 0.2869, 0, 0.9075], ["O", "8j", 0.0358, 0.2601, 0.2956]], "relaxed_in": "r²SCAN", "starting_structure": "a calculated one from the Alexandria database"}, "values": {"gap_slope_with_pressure_meV_per_GPa": -29.8, "gap_slope_with_log_volume_eV": 1.74, "least_direct_gap_slope_with_log_volume_eV": 1.3, "log_moment_slope_with_log_volume": 0.1, "hydrostatic_bulk_modulus_GPa": 58.5}, "ground_state": {"method": "r²SCAN", "program": "dft", "energy_above_hull_meV_per_atom": 83, "band_gap_eV": 0.88, "band_gap_with_spin_orbit_eV": 0.88, "magnetic_order": "antiferromagnetic"}, "notes_on_the_results": {"notes": ["With 2% less and more volume (steps of 0.02 in ln V), and the shape and atoms relaxed, in the same magnetic order, the pressure changes by +1.22 and −1.12 GPa, which is a bulk modulus of 58.5 GPa. Each 1% of volume changes a by 0.53%, b by 0.08% and c by 0.36%, and the angles too.", "The r²SCAN gap changes by −35 meV when squeezed and by +34 meV when stretched, so dE/d ln V is 1.74 eV and dE/dP is −29.8 meV per GPa.", "The least direct gap changes by −26 meV when squeezed and by +26 meV when stretched, so its dE/d ln V is 1.30 eV and its dE/dP is −22.2 meV per GPa.", "The integral of the spin density's size, which is 0.09 μB per atom, changes by −0.21% when squeezed and by +0.18% when stretched, so d ln m/d ln V is 0.10.", "The remaining notes are on the crystal's structure and ground state.", "Without a U, the gap in r²SCAN of a compound with moments on an open d shell can be several times too narrow."]}, "run_times": {"this_property": ["r²SCAN relaxation in a fixed cell, 11 runs (24 atoms, 128 k-points, spin-polarised): from 67 s (4 steps) to 3.6 min (8 steps) on 16 vCPUs, summing to 21 min.", "r²SCAN single point with band energies, 3 runs (24 atoms, 128 k-points, bands at 82 k-points, spin-polarised): 31 to 59 s each on 16 vCPUs, summing to 2.3 min.", "Together these used 6.3 vCPU-hours."]}}